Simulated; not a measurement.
{"formula": "TiCo", "space_group": "Pm-3m", "property": "relaxed structure and ground state", "method": {"name": "BLYP", "program": "dft", "in_general": "The crystal is relaxed with density functional theory in a plane-wave PAW code, using BLYP, a GGA functional, with spin. DFT starts from a learned potential's guess (PET-MAD or PET-OMat) where that lies near the starting structure, and from the starting structure too where the guess goes far. A few collinear magnetic orders are tried wherever a moment survives, and the relaxation keeps the starting symmetry unless such an order lowers it. All this is at 0 K, for perfectly ordered crystals, without zero-point energy, spin–orbit coupling, a Hubbard U or long-range dispersion forces."}, "structure": {"cell": {"a": 3.018}, "sites": [["Ti", "1a", 0, 0, 0], ["Co", "1b", 0.5, 0.5, 0.5]], "relaxed_in": "BLYP", "starting_structure": "a calculated one from the Materials Project", "before_relaxation": {"space_group": "Pm-3m", "cell": {"a": 2.986}, "sites": [["Ti", "1a", 0, 0, 0], ["Co", "1b", 0.5, 0.5, 0.5]]}}, "values": {"volume_Å3_per_atom": 13.74, "density_g_per_cm3": 6.45, "formation_energy_eV_per_atom": -0.422, "band_gap_eV": 0.0, "magnetic_order": "ferromagnetic", "net_spin_moment_μB_per_formula_unit": 0.89, "largest_atomic_spin_moment_μB": 0.97}, "notes_on_the_results": {"notes": ["Relaxed TiCo: space group Pm-3m, 2 atoms in the primitive cell, 13.74 Å³ per atom, 6.45 g/cm³", "Neighbours: Ti has 8 Co at 2.61 Å and 6 Ti at 3.02 Å. Co has 8 Ti at 2.61 Å and 6 Co at 3.02 Å.", "Formation energy: −0.422 eV per atom, from hcp Ti (space group P6_3/mmc) and ferromagnetic hcp Co (space group P6_3/mmc).", "Magnetism: ferromagnetic, with a net moment of 0.89 μB per formula unit (μ₀M = 0.377 T). The moments within atomic spheres, whose radii are about 0.4 of each atom's shortest bond and so grow with it, are Co 0.97 μB.", "This is the lowest state found from seven collinear starts. On the structure relaxed from parallel spins, rougher runs with fewer k-points give the states these energies in meV per Co, by the share of Co–Co pairs that are opposed: parallel, 0; 1/6 at 3.02 Å, +16.0; 1/3 at 3.02 Å, +29; all at 3.02 Å (0.7 μB on Co), +30. With each relaxed and with the full k-points, the best other state lies 4.1 meV per Co higher. The best other state turns over less often than the simplest orders do, as with two layers up and two down, or unevenly, as with one spin in four. The lowest of those simplest orders lies at +25 meV per Co with the full k-points. The list leaves out further states, from +31 up.", "Band gap (BLYP): none, so it is a metal. The density of states at the Fermi level, averaged over about 0.1 eV, is 0.88 per eV per atom. Its spin polarisation is 57%, in favour of the majority spin."]}, "run_times": {"this_calculation": ["BLYP single point, 8 runs: from 6 s (2 atoms, 500 k-points, spin-polarised) to 19 s (8 atoms, 512 k-points, spin-polarised, light settings) on 4 vCPUs (Intel Xeon), summing to 88 s.", "BLYP single point (8 atoms, 2,048 k-points, spin-polarised): 9 s on 16 vCPUs (AMD EPYC).", "BLYP relaxation, 5 runs (spin-polarised): from 8 s (2 atoms, 3,456 k-points, 5 steps) to 25 s (2 atoms, 8,192 k-points, 4 steps) on 4 vCPUs (Intel Xeon), summing to 82 s.", "BLYP relaxation (4 atoms, 3,872 k-points, spin-polarised, 4 steps): 16 s on 16 vCPUs (Intel Xeon).", "BLYP single point with band energies (2 atoms, 8,192 k-points, bands at 248 k-points, spin-polarised): 8 s on 4 vCPUs (Intel Xeon).", "Together these used 19 vCPU-minutes."]}}